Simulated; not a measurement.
{"stack_from_the_bottom_up": "Al3Sc(111) | one sheet of h-BN | Al3Sc(111)", "subject": "The electrical resistance and the adhesion of a thin crystalline layer between two conductors, as at the floor of a via in a chip's wiring.", "series": ["Conductors on both sides of one sheet of h-BN (what changes is the conductor, and with it the match of the lattices)", "Liners between two crystals of Al3Sc(111) (what changes is the liner, which is one sheet, a film of about 1 nm, or a few such films)"], "method": {"structure": "Plane-wave PAW r²SCAN+rVV10 in our DFT code, at 0 K, with a smooth cutoff centred on 510 eV and no spin–orbit coupling. The slab has 152 atoms and 87 Å², with vacuum beyond it and a dipole correction. Its crystals share one plane lattice, at which each bulk was relaxed along the normal. Each lead's outer planes keep that bulk's spacing, and the upper ones move as one block. The rest was relaxed with 12 k-points in the plane and 0.2 eV of Gaussian smearing, without spin.", "search": "The learned potentials PET-MAD-XS and PET-MAD proposed forms, in 360 relaxations and short anneals. Those varied each crystal's translation and twin, and the number of each lead's atoms at its face (by whole formula units), which come from or go to its bulk. 2 of 2 independent searches ended within 0.01 J/m² of PET-MAD's lowest. r²SCAN+rVV10 relaxed 3 forms, and the lowest that kept both leads' crystals whole is given. The faces, their terminations and orientation, and the repeat were chosen, and not searched. The interfaces were kept sharp, so mixing and reaction weren't tried.", "resistance": "Landauer transmission at zero bias between two semi-infinite perfect crystals, from plane-wave PAW DFT in our DFT code, in r²SCAN, PBEsol and LAK (the meta-GGA of Lebeda, Aschebrock and Kümmel), all on one structure. The junction's potential comes from a slab of 248 atoms, with about 15 Å or more of each crystal, k-points that span 38 Å or more, a Gaussian smearing of 0.1 eV and no search for lower electronic states. Each crystal's potential comes from a bulk run of its own. The plane waves fade out smoothly around 510 eV in r²SCAN, 480 eV in PBEsol and 570 eV in LAK. The conductance per area, G, is averaged over the electrons' energies at 300 K, with the atoms at rest, and is summed over 963 inequivalent k-points in r²SCAN, which the program refined. With G₁ and G₂ the perfect crystals' ballistic conductances, the specific resistance is 1/G − (1/G₁ + 1/G₂)/2, a formula that takes the arriving electrons' directions to be randomised. 1 fΩ m² is 10⁻¹⁵ Ω m².", "adhesion": "The work of adhesion parts two materials. A bare lead is left with a perfect, pure face, for which any atoms come from or go to its bulk, and a film stays on its other side. The stack has the same layers from both ends, so only its upper side was parted. Each half keeps the stack's plane lattice, and was shaken and relaxed by r²SCAN+rVV10, with no search for reconstructions. The energies are single points with 22 k-points and 0.15 eV of smearing, extrapolated to none, each with a search for lower electronic states, which tries other magnetic orders in r²SCAN+rVV10 only. rev-vdW-DF2 and vdW-DF-cx use r²SCAN+rVV10's structures, scaled evenly to their own mean volume of the two leads."}, "checks_and_errors": {"resistance": "This method missed its lab check. On sharp joins of 27 pairs of elemental metals, the main method differed from the resistances measured in cold, mostly sputtered multilayers by a factor of 1.8 on average, with 16 too high, and several off by over threefold. A magnet counted by a quarter of the sum of its two spins' resistances. Without the 4 pairs that mix most in those samples the mean factor was 1.6. Where two pairs' measurements differ by over 75%, it ordered them rightly 83% of the time. Through a layer of h-BN it was many orders of magnitude under the one measurement, whose transferred sheet may not have been in clean contact. We found no usable measurement for a conducting liner, a residue or a compound's join. As a second code, SIESTA with TBtrans repeated 88 of our smaller junctions in PBEsol, on the same structures and by the same formula. Of those, 53 had a liner or residue, and 81 were drawn at random. It gave no result on 2 more. It hadn't finished 2 more. Our DFT code's whole resistance differed from SIESTA's by a median 1.9%, and by at most 17%.", "adhesion": "Works of adhesion missed our lab check, on 12 similar pairs, nearly all with Cu. Clean cells at 0 K differed from the measurements, most of which were made hot, by 99% of their size on average (10 too high).", "our_tests_of_these_stacks": "In 12 stacks, longer leads with refined k-points moved the resistance by under 4%, but by 9% through graphene. In eight, denser k-points moved the work by under 1%. Relaxing 4 Å more of each lead moved the work by up to 3%, and the resistance by up to 4% in six joins and by 5, 9 and 21% through three crystalline films. In 11 such stacks drawn at random, a search of twice the effort from another seed found a form over 0.01 J/m² lower once, by 0.08 J/m². The match matters more: Mo(001) | TiN(001) | Mo(001) had about three times the resistance and twice the adhesion with Mo[100] along TiN[110], atom for atom, as with their cube axes aligned, at 8:9 cells. ", "limits": "The film has no vacancies or grain boundaries, and its atoms are at rest, so it lacks a real film's own resistivity, and its resistance needn't rise with its thickness. A real liner is often amorphous, off its formula or oxidised. A small repeat has no widely spaced misfit dislocations, and fixes the crystals' orientation and strain."}, "layers_in_r²SCAN+rVV10": {"lower Al3Sc": {"crystal": "L12", "surface_cells": 3, "principal_strains_in_the_plane_percent": [0.0, 0.0], "strain_along_the_normal_percent": 0.0}, "h-BN": {"crystal": "h-BN", "surface_cells": 16, "principal_strains_in_the_plane_percent": [0.0, 0.0], "height_from_its_lowest_atom_to_its_highest_A": 0.26, "mean_and_largest_distance_of_an_atom_from_its_crystal's_site_A": [0.04, 0.15], "least_angle_between_its_closest_rows_(zigzag_in_the_sheet)_and_those_of_the_crystal_below_deg": 30}, "upper Al3Sc": {"crystal": "L12", "surface_cells": 3, "principal_strains_in_the_plane_percent": [0.0, 0.0], "strain_along_the_normal_percent": 0.0, "least_angle_between_its_closest_rows_(zigzag_in_the_sheet)_and_those_of_the_crystal_below_deg": 30, "orientation": "the lower lead's"}, "atoms_added_to_the_lower_and_the_upper_lead's_perfect_face": [0, 0]}, "resistance": {"by_method": {"r²SCAN": {"specific_resistance_fOhm_m2": 31.8, "conductance_per_fOhm_m2": 0.02977, "perfect_crystal's_ballistic_conductance_per_fOhm_m2": 0.546, "percent_of_channels_reflected": 94.5, "program's_estimate_of_the_k_sum's_error_in_the_conductance_percent": 1.0}, "PBEsol": {"specific_resistance_fOhm_m2": 24.2, "conductance_per_fOhm_m2": 0.0385, "perfect_crystal's_ballistic_conductance_per_fOhm_m2": 0.548, "percent_of_channels_reflected": 93.0, "program's_estimate_of_the_k_sum's_error_in_the_conductance_percent": 1.0}, "LAK": {"specific_resistance_fOhm_m2": 42.1, "conductance_per_fOhm_m2": 0.02273, "perfect_crystal's_ballistic_conductance_per_fOhm_m2": 0.541, "percent_of_channels_reflected": 95.8, "change_in_the_resistance_on_every_other_k_point_percent": 13.6}}, "range_across_methods_as_percent_of_their_mean": 55.1, "what_it_adds_to_a_via_of_10_by_10_nm_in_r²SCAN_ohm": 318}, "adhesion": {"h-BN | upper Al3Sc": {"work_of_adhesion_J_m2": {"r²SCAN+rVV10": 0.34, "rev-vdW-DF2": 0.34, "vdW-DF-cx": 0.38}, "work_functions_of_the_parted_faces_in_r²SCAN+rVV10_eV": {"lower half": 3.93, "upper half": 4.36}}}, "with_copper_for_comparison": {"Cu(111) | one sheet of h-BN | Cu(111)": {"specific_resistance_fOhm_m2": {"r²SCAN": 11.7, "PBEsol": 9.24, "LAK": 14.3}, "work_of_adhesion_J_m2": {"r²SCAN+rVV10": 0.59, "rev-vdW-DF2": 0.46, "vdW-DF-cx": 0.57}}}, "bonds_and_charges_in_r²SCAN+rVV10": {"lower Al3Sc | h-BN": {"spacing_of_the_two_first_layers_A": 3.66, "their_ranges_of_heights_A": [0.15, 0.26], "pairs_of_the_two_materials": {"Al-B": {"shortest_A": 3.65}, "Al-N": {"shortest_A": 3.67}, "Sc-B": {"shortest_A": 3.79}, "Sc-N": {"shortest_A": 3.68}}, "atoms_at_the_interface": {"lower Al3Sc": {"Al": {"atoms": 9, "mean_bader_charge_e": -0.35}, "Sc": {"atoms": 3, "mean_bader_charge_e": 1.32}}, "h-BN": {"B": {"atoms": 16, "mean_bader_charge_e": 2.31}, "N": {"atoms": 16, "mean_bader_charge_e": -2.33}}}}, "h-BN | upper Al3Sc": {"spacing_of_the_two_first_layers_A": 3.66, "their_ranges_of_heights_A": [0.26, 0.15], "pairs_of_the_two_materials": {"B-Al": {"shortest_A": 3.6}, "B-Sc": {"shortest_A": 3.86}, "N-Al": {"shortest_A": 3.65}, "N-Sc": {"shortest_A": 3.61}}, "atoms_at_the_interface": {"h-BN": {"B": {"atoms": 16, "mean_bader_charge_e": 2.31}, "N": {"atoms": 16, "mean_bader_charge_e": -2.33}}, "upper Al3Sc": {"Sc": {"atoms": 3, "mean_bader_charge_e": 1.32}, "Al": {"atoms": 9, "mean_bader_charge_e": -0.35}}}}, "the leads' deeper relaxed planes": {"lower Al3Sc": {"Al": {"atoms": 18, "mean_bader_charge_e": -0.47}, "Sc": {"atoms": 6, "mean_bader_charge_e": 1.29}}, "upper Al3Sc": {"Sc": {"atoms": 6, "mean_bader_charge_e": 1.29}, "Al": {"atoms": 18, "mean_bader_charge_e": -0.47}}}, "net_bader_charge_e_per_nm2": {"lower Al3Sc": 0.2, "h-BN": -0.4, "upper Al3Sc": 0.2}}, "notes": ["In LAK: the sum over k-points may be over 5% off."], "structure": {"about": "The relaxed slab. Its first 24 atoms and its next 24 are perfect crystal, which the lower and the upper lead continue.", "cell_A": [[9.9985, 0.0, 0.0], [-4.9992, 8.6589, 0.0], [0.0, 0.0, 40.0]], "atoms_A": [["Al", -1.666, 5.773, 8.856], ["Al", 3.333, 2.886, 8.856], ["Al", 8.332, 0.0, 8.856], ["Al", 0.833, 1.443, 8.856], ["Al", 0.833, 7.216, 8.856], ["Al", 5.832, 4.329, 8.856], ["Al", 0.833, 4.329, 8.856], ["Al", 5.832, 1.443, 8.856], ["Al", -4.166, 7.216, 8.856], ["Sc", -1.666, 2.886, 8.856], ["Sc", 3.333, 0.0, 8.856], ["Sc", 3.333, 5.773, 8.856], ["Al", 1.666, 0.0, 6.5], ["Al", 1.666, 5.773, 6.5], ["Al", 6.666, 2.886, 6.5], ["Al", -0.833, 4.329, 6.5], ["Al", 4.166, 1.443, 6.5], ["Al", 4.166, 7.216, 6.5], ["Al", -0.833, 7.216, 6.5], ["Al", 4.166, 4.329, 6.5], ["Al", -0.833, 1.443, 6.5], ["Sc", -3.333, 5.773, 6.5], ["Sc", 1.666, 2.886, 6.5], ["Sc", 6.666, 0.0, 6.5], ["Sc", 0.305, 1.662, 30.496], ["Sc", 0.305, 7.435, 30.496], ["Sc", 5.305, 4.548, 30.496], ["Al", 2.805, 3.105, 30.496], ["Al", 7.804, 0.219, 30.496], ["Al", -2.194, 5.992, 30.496], ["Al", 2.805, 0.219, 30.496], ["Al", 2.805, 5.992, 30.496], ["Al", 7.804, 3.105, 30.496], ["Al", 0.305, 4.548, 30.496], ["Al", 5.305, 1.662, 30.496], ["Al", 5.305, 7.435, 30.496], ["Sc", -3.028, 7.435, 32.852], ["Sc", 1.972, 4.548, 32.852], ["Sc", 6.971, 1.662, 32.852], ["Al", 4.471, 0.219, 32.852], ["Al", 4.471, 5.992, 32.852], ["Al", -0.528, 3.105, 32.852], ["Al", -0.528, 5.992, 32.852], ["Al", 4.471, 3.105, 32.852], ["Al", 9.471, 0.219, 32.852], ["Al", 1.972, 1.662, 32.852], ["Al", 1.972, 7.435, 32.852], ["Al", 6.971, 4.548, 32.852], ["Al", -1.632, 5.77, 16.057], ["Al", 3.362, 2.883, 16.052], ["Al", 8.365, -0.002, 16.047], ["Al", 0.821, 1.414, 16.053], ["Al", 0.818, 7.19, 16.054], ["Al", 5.818, 4.298, 16.048], ["Al", 0.819, 4.354, 16.05], ["Al", 5.819, 1.464, 16.062], ["Al", -4.182, 7.244, 16.054], ["Sc", -1.667, 2.885, 15.919], ["Sc", 3.334, -0.003, 15.917], ["Sc", 3.337, 5.769, 15.925], ["Al", 1.643, 0.0, 13.619], ["Al", 1.644, 5.773, 13.621], ["Al", 6.643, 2.886, 13.619], ["Al", -0.822, 4.349, 13.619], ["Al", 4.178, 1.464, 13.619], ["Al", 4.177, 7.235, 13.619], ["Al", -0.82, 7.195, 13.619], ["Al", 4.177, 4.31, 13.618], ["Al", -0.822, 1.423, 13.618], ["Sc", -3.333, 5.774, 13.561], ["Sc", 1.666, 2.887, 13.558], ["Sc", 6.665, 0.001, 13.559], ["Al", -0.005, 2.887, 11.223], ["Al", 4.994, 0.0, 11.223], ["Al", 4.994, 5.773, 11.223], ["Al", -2.497, 7.22, 11.223], ["Al", 2.502, 4.335, 11.223], ["Al", 7.502, 1.448, 11.223], ["Al", 2.502, 1.439, 11.223], ["Al", 2.503, 7.211, 11.224], ["Al", -2.497, 4.325, 11.223], ["Sc", 0.0, 0.0, 11.233], ["Sc", 0.0, 5.773, 11.234], ["Sc", 4.999, 2.886, 11.233], ["B", 0.094, 0.451, 19.686], ["B", 7.593, 0.453, 19.696], ["B", 5.095, 0.454, 19.756], ["B", 2.594, 0.454, 19.723], ["B", 1.345, 2.619, 19.685], ["B", -1.153, 2.617, 19.66], ["B", 6.344, 2.617, 19.647], ["B", 3.845, 2.617, 19.669], ["B", 2.592, 4.781, 19.633], ["B", 0.094, 4.783, 19.687], ["B", -2.403, 4.783, 19.632], ["B", 5.094, 4.783, 19.588], ["B", 3.844, 6.95, 19.628], ["B", 1.348, 6.945, 19.735], ["B", -1.156, 6.945, 19.745], ["B", -3.654, 6.947, 19.653], ["N", 1.343, 1.176, 19.716], ["N", 8.844, 1.174, 19.682], ["N", 6.344, 1.175, 19.707], ["N", 3.844, 1.174, 19.711], ["N", 2.595, 3.338, 19.657], ["N", 0.095, 3.34, 19.673], ["N", 7.596, 3.338, 19.605], ["N", 5.095, 3.341, 19.643], ["N", 3.841, 5.506, 19.561], ["N", 1.345, 5.503, 19.693], ["N", -1.156, 5.504, 19.689], ["N", 6.344, 5.504, 19.617], ["N", 5.095, 7.668, 19.653], ["N", 2.595, 7.67, 19.687], ["N", 0.097, 7.667, 19.823], ["N", -2.404, 7.67, 19.706], ["Sc", 0.305, 1.664, 23.434], ["Sc", 0.302, 7.439, 23.422], ["Sc", 5.304, 4.55, 23.437], ["Al", 2.819, 3.084, 23.289], ["Al", 7.82, 0.193, 23.304], ["Al", -2.18, 5.966, 23.298], ["Al", 2.819, 0.249, 23.306], ["Al", 2.821, 6.018, 23.3], ["Al", 7.816, 3.135, 23.296], ["Al", 0.273, 4.55, 23.308], ["Al", 5.273, 1.667, 23.302], ["Al", 5.272, 7.437, 23.292], ["Sc", -3.028, 7.434, 25.792], ["Sc", 1.973, 4.547, 25.793], ["Sc", 6.972, 1.662, 25.793], ["Al", 4.46, 0.238, 25.733], ["Al", 4.459, 6.013, 25.733], ["Al", -0.539, 3.126, 25.735], ["Al", -0.538, 5.974, 25.731], ["Al", 4.46, 3.085, 25.733], ["Al", 9.459, 0.199, 25.733], ["Al", 1.995, 1.662, 25.733], ["Al", 1.993, 7.435, 25.731], ["Al", 6.995, 4.549, 25.732], ["Sc", -1.361, 4.549, 28.118], ["Sc", 3.638, 1.662, 28.119], ["Sc", 3.638, 7.435, 28.118], ["Al", 1.135, 5.997, 28.128], ["Al", 6.135, 3.11, 28.129], ["Al", 1.136, 0.224, 28.129], ["Al", 1.136, 3.101, 28.13], ["Al", 6.135, 0.214, 28.129], ["Al", 6.136, 5.988, 28.129], ["Al", -1.356, 7.435, 28.129], ["Al", 3.643, 4.548, 28.129], ["Al", 8.643, 1.662, 28.129]]}, "run_times": ["r²SCAN+rVV10 relaxation of a bulk crystal, in our DFT code (4 atoms): 14 s on 16 vCPUs (Intel Xeon 6975P-C).", "r²SCAN+rVV10 relaxation of a bulk crystal, in our DFT code (4 atoms): 12 s on 8 vCPUs (AMD EPYC).", "r²SCAN+rVV10 relaxation of the bulk crystals on their common plane lattice, in our DFT code (4 atoms): 75 s on 16 vCPUs (Intel Xeon).", "search for the stack's forms with the learned potentials PET-MAD-XS and PET-MAD, 2 runs (152 atoms): 2,253 to 2,262 s each on 16 vCPUs (AMD EPYC).", "r²SCAN+rVV10 relaxation of the stack, in our DFT code, 3 runs (152 atoms): 27 to 78 s each on one H100.", "r²SCAN+rVV10 single point, in our DFT code (152 atoms): 62 s on one H100.", "r²SCAN+rVV10 relaxation of one of the parted halves, in our DFT code, 2 runs (60 to 92 atoms): 76 to 345 s each on 16 vCPUs (AMD EPYC, Intel Xeon).", "r²SCAN+rVV10 single point, in our DFT code, 2 runs (60 to 92 atoms): 757 to 853 s each on 16 vCPUs (AMD EPYC, Intel Xeon).", "rev-vdW-DF2 relaxation of a bulk crystal, in our DFT code (4 atoms): 24 s on 16 vCPUs (Intel Xeon).", "rev-vdW-DF2 single point, in our DFT code, 2 runs (60 to 92 atoms): 322 to 526 s each on 16 vCPUs (Intel Xeon).", "vdW-DF-cx relaxation of a bulk crystal, in our DFT code (4 atoms): 18 s on 16 vCPUs (AMD EPYC).", "vdW-DF-cx single point, in our DFT code, 2 runs (60 to 92 atoms): 587 to 951 s each on 16 vCPUs (Intel Xeon).", "rev-vdW-DF2 single point, in our DFT code (152 atoms): 33 s on one H100.", "vdW-DF-cx single point, in our DFT code (152 atoms): 278 s on 32 vCPUs (AMD EPYC).", "r²SCAN transmission in our DFT code (248 atoms): 129 s on one H100.", "r²SCAN transmission in our DFT code (248 atoms): 12,926 s on 32 vCPUs (Intel Xeon).", "PBEsol transmission in our DFT code (248 atoms): 93 s on one H100.", "PBEsol transmission in our DFT code (248 atoms): 6,270 s on 32 vCPUs (AMD EPYC).", "LAK transmission in our DFT code (248 atoms): 129 s on one H100.", "transmission in our DFT code, with no result as it passed its time limit, 2 runs: 36,004 s each on 32 vCPUs (AMD EPYC, Intel Xeon)."]}